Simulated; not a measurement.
{"formula": "TlPb5Cl11", "space_group": "C2/m", "property": "electric field gradients and quadrupole couplings", "method": {"name": "r²SCAN+rVV10", "program": "dft", "known_error": "In our tests on 74 crystals, 83 quadrupole couplings of various elements lay typically 10% from the measured ones, and within 25% four times in five, though small ones can be far off."}, "notes": ["The gradients are for atoms at rest. Vzz is the tensor's principal value of largest size. A coupling is the size of eQVzz/h, for the isotope's tabulated quadrupole moment Q (Stone, IAEA, INDC(NDS)-0833, 2021). A site's number counts its element's sites in the structure's order.", "Spin–orbit coupling is left out, which can move the gradients at and beside Tl and Pb. In our tests it moved some heavy elements' by next to nothing, and Bi's in Bi₂Se₃ by over half.", "We haven't compared a gradient at Tl, Pb1 and Pb2 with measurement, so the known error doesn't cover it.", "The remaining notes are on the crystal's structure and ground state.", "Without spin–orbit coupling, the gap in r²SCAN+rVV10 of a halide of Tl or Pb is typically about 10% too narrow.", "With spin–orbit coupling a gap in r²SCAN+rVV10 is usually too narrow, so it needn't be nearer the real one than the gap without."], "caution": "Some of these results are doubtful; see the notes after them.", "values": {"sites": {"Tl": {"Vzz_1e21_V_per_m2": 2.72, "asymmetry": 0.74}, "Pb1": {"Vzz_1e21_V_per_m2": 19.8, "asymmetry": 0.91}, "Pb2": {"Vzz_1e21_V_per_m2": -10.5, "asymmetry": 0.11}, "Cl1": {"Vzz_1e21_V_per_m2": -6.7, "asymmetry": 0.23, "Vzz_axis": "at 71° to its shortest bond (to Pb)", "isotope": "35Cl", "quadrupole_coupling_size_MHz": 13.2, "highest_NQR_line_MHz": 6.68}, "Cl2": {"Vzz_1e21_V_per_m2": 2.55, "asymmetry": 0.95, "Vzz_axis": "along b", "isotope": "35Cl", "quadrupole_coupling_size_MHz": 5.05, "highest_NQR_line_MHz": 2.88}, "Cl3": {"Vzz_1e21_V_per_m2": -6.96, "asymmetry": 0.97, "Vzz_axis": "at 90° to its shortest bond (to Pb)", "isotope": "35Cl", "quadrupole_coupling_size_MHz": 13.7, "highest_NQR_line_MHz": 7.87}, "Cl4": {"Vzz_1e21_V_per_m2": -5.17, "asymmetry": 0.57, "Vzz_axis": "at 71° to its shortest bond (to Pb)", "isotope": "35Cl", "quadrupole_coupling_size_MHz": 10.2, "highest_NQR_line_MHz": 5.38}}}, "structure": {"cell": {"a": 11.235, "b": 13.002, "c": 7.212, "beta": 109.91}, "sites": [["Tl", "2a", 0, 0, 0], ["Pb", "2b", 0, 0.5, 0], ["Pb", "8j", 0.1836, 0.1791, 0.6971], ["Cl", "2c", 0, 0, 0.5], ["Cl", "4i", 0.3189, 0, 0.613], ["Cl", "8j", 0.0835, 0.228, 0.2788], ["Cl", "8j", 0.1937, 0.376, 0.9053]], "relaxed_in": "r²SCAN+rVV10", "starting_structure": "a calculated one from the Alexandria database"}, "ground_state": {"method": "r²SCAN+rVV10", "program": "dft", "energy_above_hull_meV_per_atom": 97, "magnetic_order": "none"}, "notes_on_the_results": {"notes": ["By Löwdin's projections, Cl1's p orbital along the axis of Vzz holds 1.90 electrons, and the two across it 1.80 each on average; Cl3's p orbital along the axis of Vzz holds 1.91 electrons, and the two across it 1.78 each on average; Cl4's p orbital along the axis of Vzz holds 1.88 electrons, and the two across it 1.78 each on average. These counts move charge from anions to cations, so they compare only between sites with like neighbours, and to about 0.03 electron. In our tests an imbalance of under 0.2 electron followed the gradient poorly.", "Where the asymmetry is near 1, Vzz's sign and axis say little."]}, "run_times": {"this_property": ["r²SCAN+rVV10 single point with electric field gradients (17 atoms, 80 k-points): 17 s on 16 vCPUs (Intel Xeon).", "r²SCAN+rVV10 single point (17 atoms, 80 k-points): 19 s on 16 vCPUs (Intel Xeon).", "Together these used 9.6 vCPU-minutes."]}}